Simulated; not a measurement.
{"material": "amorphous SiO₂/largely crystalline HfO₂ with an oxide layer of 75% Ac and 25% Ce", "family": "dipole layers between amorphous silica and largely crystalline hafnia", "design": {"dopant": "Ac", "codopant": "Ce", "share": 25}, "added_cations_1e14_per_cm2": {"Ac": 5.44, "Ce": 1.81}, "method": "Learned potentials made this structure. NEP89 quenched the two films, and PET-MAD relaxed them, and then, with every mass set to 25 u, melted the middle of the stack at 5000 K, held it at 3200 K for 4.5 ps, cooled it to 1400 K in 9 ps and then to 100 K, and relaxed it. r²SCAN at 500 eV (PAW, Γ point, dipole correction) then relaxed it for up to 12 steps, towards 0.12 eV/Å. Atoms tagged 0 stayed where the potentials put them, and those tagged 2 moved as one body. The undoped stacks' and crystalline oxides' values were calculated beforehand in the DFT code, with the same PAW files. A threshold shift is the vacuum step of a blank, which is the same stack with a layer of HfO₂, less this stack's.", "check_against_measurements": "This method missed its check: for six elements, differences between mean shifts were 0.32 V off, where 0.25 was allowed and predicting no change gives 0.44. That supports a large change's direction, and not its size. The other quantities are unchecked. No measured shift was compared for Ac. No measured shift was compared for Ce.", "limits": "There is no silicon channel, gate metal or fixed charge, and the layer was put at the interface by hand. The potentials have no explicit long-range electrostatics. PET-MAD's energies favour large dipoles more than r²SCAN's do, so it probably exaggerates differences between layers. The slab's free faces can set its gap. The melt's height is fixed by an assumed volume for each oxide, which the added thickness mostly repeats.", "note": "This is one small glass. Its step scatters from glass to glass by 0.6 to 1.2 V, depending on the layer, so only the mean of many is a prediction. A state's shares are as the DFT code divides it among the atoms, and another division would give other shares.", "zero_of_the_shifts": "The blank only adds HfO₂ to HfO₂, which should shift nothing, yet its vacuum step lies 0.26 ± 0.05 V from that of the stack with no layer, for an unknown cause. So the zero of these shifts is unsure by about that much, and those from the blank were mostly more negative than the measured ones.", "threshold_shift_of_all_cells_V": {"mean": -0.518, "standard_error": 0.067, "cells": 126, "mean_from_the_stack_with_no_layer": -0.249}, "r2SCAN": {"vacuum_step_hafnia_less_silica_eV": -1.381, "slab_gap_eV": 1.341, "highest_filled_state_shares": {"O": 0.93, "Si": 0.01, "Hf": 0.03, "Ac": 0.02, "Ce": 0.02}, "lowest_empty_state_shares": {"O": 0.04, "Si": 0.0, "Hf": 0.0, "Ac": 0.0, "Ce": 0.96}, "threshold_shift_V": 0.354, "largest_force_left_eV_per_angstrom": 0.095, "dopants": {"Ac": {"effective_coordination_number": 5.85, "oxygen_bond_angstrom": 2.537, "share_of_its_oxygens_on_Si": 0.52, "share_of_its_oxygens_on_Hf": 0.69}, "Ce": {"effective_coordination_number": 2.94, "oxygen_bond_angstrom": 2.035, "share_of_its_oxygens_on_Si": 0.86, "share_of_its_oxygens_on_Hf": 0.0}}, "Si_O_Si_bridges": 38, "oxygens_on_one_Si": 20, "O_O_bonds": 0}, "structure_from_the_learned_potentials": {"cell_angstrom": [10.5, 10.5, 30.0], "elements": "O Si O Si O O O O O O Si O Si O O O O Si O Si O O O Si O O Si O O O O Si Si Si O O Si O Si O O O O O O O Si Si Si O Si O Si Si O Si O O O O Si O Si Si O O O O O O Si O O Hf O O O O O O O Hf O O Hf O O Hf Hf Hf Hf O O O O O Hf O O O O O Hf O Hf Hf Hf O Hf O Hf Hf O O O Hf O Hf Hf O O O O Hf O O O O O O Hf O O Hf O O Hf O O Hf Hf O O O Ac O O O Ac Ac Ac O O Ac O O Ce O O Ac O O O O Ce", "tags": "100011000101101101011011100110011111000111001110001001111000010000000100112112122211122211122211212112212121122112112112212212222112221121122211111111111111111111111", "positions_angstrom": [[1.567, 3.857, 9.706], [8.499, 0.38, 6.599], [6.005, 5.307, 8.192], [9.253, 5.872, 7.134], [8.578, 2.281, 11.55], [6.929, 3.638, 10.078], [2.183, 1.842, 8.38], [8.112, 10.235, 8.042], [0.698, 2.908, 6.46], [6.984, 1.029, 9.897], [9.8, 2.844, 7.307], [9.948, 5.255, 10.382], [1.06, 2.302, 9.442], [5.594, 0.103, 7.573], [2.991, 5.891, 10.77], [10.276, 7.012, 12.842], [1.512, 9.627, 8.049], [4.576, 9.098, 10.583], [10.091, 1.973, 8.643], [9.58, 6.756, 9.956], [4.314, 3.916, 9.848], [7.318, 10.379, 5.587], [3.114, 8.653, 9.896], [3.605, 6.774, 11.997], [2.795, 3.902, 16.33], [7.854, 5.862, 6.302], [1.434, 7.113, 6.285], [0.574, 9.58, 12.193], [4.782, 7.788, 11.546], [1.994, 0.681, 6.02], [9.397, 4.352, 7.673], [0.786, 8.025, 11.984], [0.545, 0.08, 15.26], [2.916, 4.286, 10.579], [2.245, 7.544, 12.562], [5.916, 9.195, 9.617], [5.011, 2.874, 6.384], [5.503, 6.865, 6.084], [4.252, 7.87, 6.092], [8.403, 7.277, 10.994], [1.109, 0.214, 16.825], [0.77, 1.693, 10.895], [9.069, 6.907, 8.398], [4.816, 9.271, 5.376], [0.351, 7.743, 10.384], [8.059, 3.232, 15.18], [7.021, 2.278, 11.013], [2.5, 8.381, 8.44], [2.096, 2.129, 6.776], [8.59, 2.023, 6.577], [9.645, 2.849, 15.147], [5.71, 4.23, 5.803], [5.738, 3.947, 9.068], [8.662, 6.728, 12.517], [5.275, 3.55, 17.156], [4.152, 3.034, 16.066], [10.12, 9.227, 15.322], [1.685, 7.072, 7.905], [0.053, 6.23, 6.166], [9.991, 10.393, 6.293], [1.025, 9.971, 6.519], [4.303, 10.436, 11.39], [6.66, 10.376, 8.755], [6.28, 5.552, 6.591], [3.852, 8.416, 7.559], [5.303, 1.534, 5.502], [3.381, 3.003, 6.35], [5.571, 2.79, 7.929], [1.128, 8.597, 5.69], [2.667, 3.535, 11.976], [5.718, 0.02, 5.95], [2.946, 6.941, 5.599], [9.727, 5.123, 18.778], [9.916, 0.894, 20.447], [6.373, 9.084, 22.804], [7.492, 6.098, 16.171], [1.136, 5.056, 20.991], [6.37, 3.837, 22.805], [9.7, 10.086, 18.922], [8.123, 3.511, 24.616], [8.123, 8.762, 24.617], [4.62, 4.951, 23.099], [6.467, 0.158, 18.939], [1.161, 10.332, 21.002], [2.648, 1.098, 20.384], [9.871, 9.085, 22.801], [1.129, 1.069, 24.564], [8.121, 10.2, 23.091], [8.924, 7.575, 15.548], [4.594, 4.203, 19.004], [6.57, 6.4, 20.512], [9.874, 1.11, 22.61], [4.623, 1.069, 24.563], [2.869, 3.838, 22.806], [8.458, 2.143, 19.79], [8.23, 9.976, 12.176], [4.623, 10.199, 23.092], [10.488, 3.735, 14.045], [1.12, 3.509, 24.624], [10.481, 6.64, 16.211], [4.632, 0.329, 20.823], [6.372, 6.361, 22.614], [2.871, 7.615, 24.195], [6.156, 8.029, 19.278], [2.871, 2.362, 24.191], [6.054, 7.16, 17.176], [9.872, 2.364, 24.192], [4.845, 9.031, 17.189], [4.684, 9.484, 19.178], [1.117, 8.762, 24.618], [1.122, 4.949, 23.098], [9.9, 6.087, 20.472], [10.064, 3.115, 16.697], [2.874, 1.115, 22.604], [7.966, 8.402, 17.211], [2.693, 6.492, 20.499], [4.617, 3.509, 24.619], [7.93, 9.22, 19.129], [3.091, 10.176, 16.472], [9.875, 3.834, 22.805], [8.115, 1.072, 24.561], [2.968, 10.46, 18.633], [1.128, 6.321, 24.567], [1.12, 10.201, 23.09], [8.07, 10.34, 20.993], [2.876, 6.365, 22.611], [2.87, 9.089, 22.809], [9.871, 6.361, 22.614], [8.124, 6.321, 24.569], [3.674, 8.139, 20.179], [6.649, 1.43, 20.496], [6.37, 1.111, 22.605], [4.623, 8.758, 24.617], [6.373, 7.613, 24.196], [2.068, 0.038, 14.596], [8.04, 5.136, 20.979], [9.872, 7.617, 24.193], [3.002, 5.539, 18.762], [6.212, 5.639, 18.612], [6.37, 2.364, 24.189], [8.124, 4.951, 23.096], [4.622, 6.318, 24.573], [0.89, 2.102, 19.916], [4.688, 5.399, 20.858], [6.386, 4.859, 14.133], [5.908, 2.356, 12.148], [7.884, 7.347, 13.787], [2.445, 8.253, 16.33], [0.671, 8.423, 17.851], [2.571, 6.164, 15.157], [3.7, 1.594, 12.858], [8.428, 7.553, 20.176], [3.322, 2.766, 19.445], [1.207, 3.776, 18.255], [10.097, 1.303, 14.777], [4.804, 6.332, 15.968], [10.189, 3.812, 11.926], [8.364, 5.134, 12.607], [4.637, 3.281, 14.549], [7.913, 3.815, 17.78], [4.14, 5.926, 13.245], [6.059, 3.145, 19.82], [3.973, 1.431, 16.187], [0.915, 7.376, 19.968], [9.463, 0.075, 11.018]]}, "structure_after_r2SCAN": {"cell_angstrom": [10.5, 10.5, 30.0], "elements": "O Si O Si O O O O O O Si O Si O O O O Si O Si O O O Si O O Si O O O O Si Si Si O O Si O Si O O O O O O O Si Si Si O Si O Si Si O Si O O O O Si O Si Si O O O O O O Si O O Hf O O O O O O O Hf O O Hf O O Hf Hf Hf Hf O O O O O Hf O O O O O Hf O Hf Hf Hf O Hf O Hf Hf O O O Hf O Hf Hf O O O O Hf O O O O O O Hf O O Hf O O Hf O O Hf Hf O O O Ac O O O Ac Ac Ac O O Ac O O Ce O O Ac O O O O Ce", "tags": "100011000101101101011011100110011111000111001110001001111000010000000100112112122211122211122211212112212121122112112112212212222112221121122211111111111111111111111", "positions_angstrom": [[1.548, 3.788, 9.728], [8.499, 0.38, 6.599], [6.005, 5.307, 8.192], [9.253, 5.872, 7.134], [8.618, 2.243, 11.488], [6.948, 3.632, 10.054], [2.183, 1.842, 8.38], [8.112, 10.235, 8.042], [0.698, 2.908, 6.46], [6.938, 1.031, 9.889], [9.8, 2.844, 7.307], [9.982, 5.206, 10.31], [1.053, 2.234, 9.448], [5.594, 0.103, 7.573], [2.934, 5.84, 10.741], [10.391, 6.743, 12.751], [1.512, 9.627, 8.049], [4.636, 9.023, 10.546], [10.091, 1.973, 8.643], [9.634, 6.721, 9.929], [4.318, 3.893, 9.87], [7.318, 10.379, 5.587], [3.135, 8.653, 9.883], [3.625, 6.716, 11.94], [2.768, 3.472, 16.375], [7.854, 5.862, 6.302], [1.434, 7.113, 6.285], [0.373, 9.386, 12.303], [4.833, 7.66, 11.426], [1.994, 0.681, 6.02], [9.397, 4.352, 7.673], [0.812, 7.903, 11.969], [0.543, -0.188, 15.124], [2.902, 4.229, 10.598], [2.312, 7.557, 12.497], [5.972, 9.135, 9.57], [5.011, 2.874, 6.384], [5.503, 6.865, 6.084], [4.252, 7.87, 6.092], [8.482, 7.235, 10.998], [1.155, -0.013, 16.672], [0.779, 1.57, 10.875], [9.069, 6.907, 8.398], [4.816, 9.271, 5.376], [0.418, 7.685, 10.349], [8.042, 2.944, 15.02], [7.044, 2.275, 10.997], [2.5, 8.381, 8.44], [2.096, 2.129, 6.776], [8.59, 2.023, 6.577], [9.618, 2.556, 15.028], [5.71, 4.23, 5.803], [5.738, 3.947, 9.068], [8.748, 6.579, 12.477], [5.269, 3.126, 17.081], [4.148, 2.727, 15.956], [10.115, 8.97, 15.276], [1.685, 7.072, 7.905], [0.053, 6.23, 6.166], [9.991, 10.393, 6.293], [1.025, 9.971, 6.519], [4.416, 10.338, 11.392], [6.66, 10.376, 8.755], [6.28, 5.552, 6.591], [3.852, 8.416, 7.559], [5.303, 1.534, 5.502], [3.381, 3.003, 6.35], [5.571, 2.79, 7.929], [1.128, 8.597, 5.69], [2.604, 3.49, 11.993], [5.718, 0.02, 5.95], [2.946, 6.941, 5.599], [9.63, 4.819, 18.667], [9.874, 0.559, 20.341], [6.324, 8.744, 22.693], [7.49, 5.822, 16.048], [1.078, 4.716, 20.885], [6.322, 3.498, 22.695], [9.65, 9.767, 18.82], [8.075, 3.171, 24.506], [8.074, 8.423, 24.506], [4.572, 4.612, 22.988], [6.442, -0.188, 18.835], [1.122, 9.979, 20.896], [2.619, 0.741, 20.256], [9.823, 8.746, 22.69], [1.081, 0.729, 24.453], [8.073, 9.86, 22.98], [8.958, 7.283, 15.536], [4.54, 3.856, 18.885], [6.536, 6.029, 20.395], [9.826, 0.771, 22.499], [4.575, 0.729, 24.452], [2.82, 3.499, 22.695], [8.407, 1.793, 19.703], [8.008, 10.028, 12.16], [4.574, 9.859, 22.981], [10.481, 3.496, 13.96], [1.071, 3.169, 24.513], [10.546, 6.373, 16.139], [4.59, -0.055, 20.722], [6.323, 6.022, 22.503], [2.823, 7.275, 24.085], [6.108, 7.684, 19.201], [2.822, 2.022, 24.08], [6.05, 6.827, 17.084], [9.824, 2.025, 24.081], [4.878, 8.713, 17.05], [4.66, 9.148, 19.017], [1.069, 8.422, 24.507], [1.073, 4.61, 22.988], [9.846, 5.761, 20.35], [10.024, 2.766, 16.582], [2.826, 0.776, 22.493], [7.993, 8.083, 17.174], [2.635, 6.156, 20.372], [4.569, 3.169, 24.509], [7.899, 8.865, 19.058], [3.119, 9.902, 16.265], [9.826, 3.494, 22.694], [8.066, 0.732, 24.45], [2.978, 10.18, 18.453], [1.079, 5.982, 24.457], [1.072, 9.862, 22.98], [8.029, 9.997, 20.904], [2.828, 6.025, 22.501], [2.822, 8.75, 22.698], [9.823, 6.021, 22.503], [8.075, 5.981, 24.458], [3.565, 7.816, 19.97], [6.599, 1.086, 20.384], [6.321, 0.772, 22.494], [4.574, 8.419, 24.506], [6.324, 7.273, 24.085], [2.052, -0.214, 14.433], [7.999, 4.78, 20.891], [9.824, 7.278, 24.082], [2.963, 5.204, 18.654], [6.187, 5.283, 18.505], [6.321, 2.024, 24.078], [8.075, 4.611, 22.986], [4.573, 5.979, 24.462], [0.86, 1.748, 19.845], [4.637, 5.053, 20.755], [6.387, 4.635, 13.995], [5.982, 2.408, 12.175], [7.979, 7.192, 13.734], [2.49, 8.006, 16.137], [0.752, 8.216, 17.773], [2.574, 5.806, 15.091], [3.712, 1.451, 12.885], [8.358, 7.214, 20.142], [3.282, 2.433, 19.396], [1.133, 3.46, 18.21], [10.092, 1.03, 14.599], [4.795, 5.962, 15.942], [10.253, 3.748, 11.866], [8.443, 4.986, 12.503], [4.503, 3.261, 14.477], [7.856, 3.434, 17.662], [4.163, 5.845, 13.162], [6.001, 2.798, 19.729], [4.088, 1.108, 15.764], [0.854, 7.037, 19.869], [9.388, -0.016, 11.118]]}, "run_times": ["melt and quench of 2 cells with the learned potential PET-MAD, 64 runs (165 atoms): 2,107 to 7,137 s each on 4 vCPUs (AMD EPYC, Intel Xeon).", "r²SCAN relaxation, 128 runs (165 atoms): 450 to 18,720 s each on 16 vCPUs (AMD EPYC, Intel Xeon).", "HSE06 single point, 4 runs (165 atoms): 809 to 3,202 s each on 16 vCPUs (AMD EPYC, Intel Xeon)."]}